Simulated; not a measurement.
{"formula": "TaW2Mo", "space_group": "F-43m", "property": "plasma frequency and Fermi velocity", "method": {"name": "r²SCAN", "program": "The DFT code and BoltzTraP2 26.3.1", "known_error": "In our tests on 28 metals, its plasma frequencies missed the measured ones by 13% in the median and were mostly too high, most of all in the magnets Fe and FeSn, at 1.7 and 2.6 times the measured."}, "notes": ["BoltzTraP2 interpolated the bands from 256 irreducible k-points. The sums over the Fermi surface are at 300 K, without spin–orbit coupling. The plasma frequency is Drude's, unscreened. All electrons are taken to have one mean free path λ, which isn't calculated. Correlations that make electrons heavier are left out."], "structure": {"cell": {"a": 6.381}, "sites": [["Ta", "4a", 0, 0, 0], ["W", "4b", 0.5, 0.5, 0.5], ["W", "4c", 0.25, 0.25, 0.25], ["Mo", "4d", 0.75, 0.75, 0.75]], "relaxed_in": "r²SCAN", "starting_structure": "a calculated one from the Open Quantum Materials Database"}, "values": {"plasma_frequency_eV": 6.92, "rms_fermi_velocity_1e5_m_per_s": 8.3, "resistivity_times_mean_free_path_1e-16_ohm_m2": 9.3}, "ground_state": {"method": "r²SCAN", "program": "dft", "energy_above_hull_meV_per_atom": 11, "magnetic_order": "none"}, "notes_on_the_results": {"notes": ["On their own k-mesh, these sums have 0.43 states per eV and atom at the Fermi level.", "The remaining notes are on the crystal's structure and ground state.", "Another structure of this formula, one from Alexandria in space group Immm, lies 5 meV per atom below the crystal."]}, "run_times": {"this_property": ["r²SCAN single point with band energies, 5 runs (4 atoms, 9×9×9 k-mesh): from 7 s (bands at 47 k-points) to 16 s (bands at 320 k-points) on 4 vCPUs (Intel Xeon), summing to 54 s.", "BoltzTraP2, band interpolation and Boltzmann transport, 3 runs (4 atoms, 5 bands): from 10 s (47 irreducible k-points) to 11 s (256 irreducible k-points) on 4 vCPUs (AMD EPYC), summing to 31 s.", "Together these used 5.7 vCPU-minutes."]}}